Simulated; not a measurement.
{"formula": "Be2C", "space_group": "Fm-3m", "property": "infrared spectrum", "method": {"name": "r²SCAN, from the harmonic vibrations at Γ and the Born charges", "program": "dft", "known_error": "In our tests of r²SCAN on 200 measured infrared and Raman lines of 41 crystals, half of the frequencies were within 1.6% and nine in ten within 7%, soft ones worst, but no intensity was compared with a measurement."}, "notes": ["By symmetry, the optical modes are T2g, seen in Raman spectra alone; and T1u, seen in infrared spectra alone.", "Only a few kinds of bond are examined in naming a mode's motion, so it may also stretch others.", "The lines are at their harmonic, transverse frequencies. Stability away from Γ wasn't calculated. Intensities are areas, averaged over directions and for a mole of the formula as it's written. A relative one has the largest as 100, and is null where symmetry forbids the line. Only the main shares of the kinetic energy are given.", "The remaining notes are on the crystal's structure and ground state.", "The gap in r²SCAN is typically 20 to 30% too narrow, by our tests."], "structure": {"cell": {"a": 4.321}, "sites": [["Be", "8c", 0.25, 0.25, 0.25], ["C", "4a", 0, 0, 0]], "relaxed_in": "r²SCAN", "starting_structure": "a measured one from the Crystallography Open Database"}, "values": {"infrared_active_lines": 1, "strongest_line_cm-1": 642, "its_intensity_km_per_mol": 3922, "total_intensity_km_per_mol": 3922, "highest_polar_longitudinal_frequency_cm-1": 954, "lines": [{"frequency_cm-1": 642, "symmetry": "T1u", "relative_intensity": 100, "raman_active": false, "kinetic_energy": "C 60%, Be 40%", "motion": "stretches Be–C"}, {"frequency_cm-1": 710, "symmetry": "T2g", "relative_intensity": null, "raman_active": true, "kinetic_energy": "Be 100%"}]}, "ground_state": {"method": "r²SCAN", "program": "dft", "energy_above_hull_meV_per_atom": 0, "magnetic_order": "none"}, "notes_on_the_results": {"notes": ["The Born charges, as means over directions and each element's atoms, are 1.55 for Be and −3.11 for C. A flat surface's strongest phonon polariton, at which the permittivity is −1, lies at 919 cm⁻¹."]}, "run_times": {"this_property": ["r²SCAN DFPT Γ-point phonons, permittivity and Born charges with their ground state (3 atoms, 432 k-points, further k-points of its own for the field's response): 6 s on 4 vCPUs (AMD EPYC)."]}}